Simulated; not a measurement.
{"formula": "Li4UO5", "space_group": "I4/m", "property": "surface energy and band edges", "of": {"face": "(1 0 1)", "terminations": ["Li, with O at 0.30 Å beneath it as cut", "O, with Li at 0.38 Å, O at 0.75 Å and U at 1.07 Å beneath it as cut"]}, "method": {"name": "r²SCAN on a slab, with HSE06 for the band edges that are marked so", "program": "dft", "known_error": "In our tests on ten faces, ionisation energies were on average 0.4 eV off in HSE06 and 0.8 in r²SCAN, and up to 1.1 and 1.7 too low (MgO), and seven faces' affinities 0.3 and 0.4 eV off on average, and up to 0.9 and 1.2; the surface energy is untested."}, "notes": ["The cut breaks 29.8 Li–O (2.02 to 2.33 Å) and 3.7 U–O (2.22 Å) bonds per nm², for the two new faces together.", "The slab's two sides differ, so its energy and stress are their means, and any pair of numbers is in the order of the terminations.", "The slab is bare and stoichiometric. A learned potential (PET-OMat) chose its cut and starting positions, from which r²SCAN relaxed it, with its middle held. A reconstruction may have been missed.", "The remaining notes are on the crystal's structure and ground state.", "Where empty 5f levels set the gap, that in r²SCAN can be far narrower than a hybrid functional's, and we haven't tested it against measurement.", "With spin–orbit coupling a gap in r²SCAN is usually too narrow, so it needn't be nearer the real one than the gap without."], "caution": "The crystal's structure or ground state is in some doubt; see the notes after the results.", "structure": {"cell": {"a": 6.689, "c": 4.44}, "sites": [["Li", "8h", 0.1854, 0.4191, 0], ["U", "2a", 0, 0, 0], ["O", "2b", 0, 0, 0.5], ["O", "8h", 0.0868, 0.7112, 0]], "relaxed_in": "r²SCAN", "starting_structure": "a calculated one from the Materials Project", "slab": {"atoms": 50, "thickness_A": 18.5, "surface_cell": {"a": 5.23, "b": 5.23, "gamma": 79.6}}}, "values": {"mean_surface_energy_J_per_m2": 0.89, "ionisation_energy_eV": [5.25, 5.65], "electron_affinity_eV": [2.89, 3.3], "ionisation_energy_hse06_eV": [6.07, 6.41], "electron_affinity_hse06_eV": [2.03, 2.37], "mean_tensile_surface_stress_averaged_over_directions_N_per_m": -0.2, "outer_atoms_move_out_from_slab_middle_A": [{"Li": -0.28}, {"O": -0.15}]}, "ground_state": {"method": "r²SCAN", "program": "dft", "energy_above_hull_meV_per_atom": 0, "magnetic_order": "none"}, "notes_on_the_results": {"notes": ["The band edges in HSE06 rest on its gap for the crystal, of 4.04 eV. Spin–orbit coupling, which is left out, may narrow this gap, as it does those of UO₃'s forms by 0.4 to 1.0 eV (Wei et al., 2025). Without it, HSE06's gaps for four of those are 0.3 to 1.3 eV wider than the measured ones.", "The values leave out spin–orbit coupling, which takes the crystal's gap from 2.36 to 1.94 eV, and can move both band edges.", "The remaining notes are on the crystal's structure and ground state.", "Learned potentials relaxed some other structures of this formula and put them higher, and DFT didn't calculate them, so one may still be lower."]}, "run_times": {"this_property": ["The learned potential PET-OMat, first guess at the structure, which DFT may not use (10 atoms): 11 s on 4 vCPUs (AMD EPYC).", "The learned potential PET-OMat, screening and relaxations of candidate slabs, 3 runs (at most 128 atoms): from 67 s (1 face) to 11 min (14 faces) on 16 vCPUs (AMD EPYC), summing to 13 min.", "r²SCAN relaxation in a fixed cell, 6 runs (cell with vacuum): from 11 s (30 atoms, 16 k-points, 5 steps) to 24 s (50 atoms, 16 k-points, 7 steps) on 16 vCPUs (AMD EPYC), summing to 1.9 min.", "r²SCAN single point, 8 runs: from 10 s (10 atoms, 99 k-points) to 23 s (30 atoms, 9 k-points, cell with vacuum) on 4 vCPUs (AMD EPYC), summing to 2.1 min.", "r²SCAN single point, 5 runs (cell with vacuum): from 11 s (30 atoms, 16 k-points) to 20 s (50 atoms, 16 k-points) on 16 vCPUs (AMD EPYC), summing to 79 s.", "r²SCAN single point with band energies, 3 runs (cell with vacuum): from 22 s (80 atoms, 9 k-points, bands at 11 k-points) to 37 s (50 atoms, 16 k-points, bands at 38 k-points) on 16 vCPUs (AMD EPYC), summing to 86 s.", "r²SCAN single point with band energies, 2 runs (10 atoms, bands at 1 k-point): 6 s (5×5×5 k-mesh) and 6 s (81 k-points) on 4 vCPUs (AMD EPYC).", "HSE06 single point with band energies (10 atoms, 5×5×5 k-mesh, bands at 5 k-points): 47 s on 16 vCPUs (AMD EPYC).", "HSE06 single point, 3 runs (cell with vacuum): from 67 s to 3.3 min (both of those: 30 atoms, 9 k-points) on 16 vCPUs, summing to 7.3 min.", "Together these used 7.0 vCPU-hours.", "These runs were for 3 cuts of its faces together."]}}